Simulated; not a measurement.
{"formula": "OsO4", "space_group": "C2/c", "property": "relaxed structure and ground state", "method": {"name": "RPBE", "program": "dft", "in_general": "The crystal is relaxed with density functional theory in a plane-wave PAW code, using RPBE, a GGA functional, with spin. DFT starts from a learned potential's guess (PET-MAD or PET-OMat) where that lies near the starting structure, and from the starting structure too where the guess goes far. A few collinear magnetic orders are tried wherever a moment survives, and the relaxation keeps the starting symmetry unless such an order lowers it. All this is at 0 K, for perfectly ordered crystals, without zero-point energy, spin–orbit coupling, a Hubbard U or long-range dispersion forces.", "caveats": ["An early structure has it in C2. This is the later one, in C2/c."]}, "caution": "Some of these results are doubtful; see the notes after them.", "structure": {"cell": {"a": 10.709, "b": 5.429, "c": 10.139, "beta": 115.75}, "sites": [["Os", "4e", 0, 0.2472, 0.25], ["O", "8f", 0.099, 0.0643, 0.3966], ["O", "8f", 0.1063, 0.4301, 0.2046]], "relaxed_in": "RPBE", "starting_structure": "a calculated one from the Materials Project", "before_relaxation": {"space_group": "C2/c", "cell": {"a": 9.322, "b": 4.436, "c": 8.466, "beta": 116.43}, "sites": [["Os", "4e", 0, 0.2467, 0.25], ["O", "8f", 0.1172, 0.0232, 0.4252], ["O", "8f", 0.1192, 0.47, 0.1927]]}}, "values": {"volume_Å3_per_atom": 26.55, "density_g_per_cm3": 3.18, "formation_energy_eV_per_atom": -1.043, "band_gap_eV": 3.69, "least_direct_gap_eV": 3.71, "magnetic_order": "none"}, "notes_on_the_results": {"notes": ["Relaxed OsO₄: space group C2/c, 10 atoms in the primitive cell, 26.55 Å³ per atom, 3.18 g/cm³", "Neighbours: Os has 4 O at 1.72 Å [OsO₄ tetrahedron]. O1 has 1 Os at 1.72 Å. O2 has 1 Os at 1.72 Å.", "The strongest bonds, judged by their lengths, form separate OsO₄ groups, and the shortest contact between those is O–O at 3.61 Å.", "Formation energy: −1.043 eV per atom, from hcp Os (space group P6_3/mmc) and O₂ molecules.", "Magnetism: no moments survive from a start with parallel spins.", "Band gap (RPBE): 3.69 eV, indirect, from the zone-boundary point k = (0.5, 0.5, −0.5) to the zone-boundary point k = (1, 0, 0). The least direct gap is 3.71 eV, at the zone-boundary point k = (1, 0, 0). Here k is in the reciprocal axes of the conventional cell."], "on_the_method": {"caveats": ["Its layers, chains or molecules are all but unbound in this functional, so its volume probably depends on where the relaxation stopped."]}}, "run_times": {"this_calculation": ["RPBE single point (10 atoms, 64 k-points, spin-polarised): 7 s on 4 vCPUs (Intel Xeon).", "RPBE relaxation, 2 runs (10 atoms): 7 s (50 k-points, 2 steps) and 16 s (64 k-points, 12 steps) on 4 vCPUs (Intel Xeon).", "RPBE relaxation (10 atoms, 192 k-points, 2 steps): 7 s on 16 vCPUs (Intel Xeon).", "RPBE single point with band energies, 2 runs (10 atoms, 50 k-points): 5 s (bands at 27 k-points) and 19 s (bands at 97 k-points) on 4 vCPUs (Intel Xeon).", "Together these used 5.5 vCPU-minutes."]}}